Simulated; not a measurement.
{"formula": "Rb2Fe2O(AsO4)2", "space_group": "Pnma", "property": "Bader charges", "method": {"name": "r²SCAN+U (U = 2.5 eV on Fe), with Bader's analysis of the density", "program": "our DFT code", "known_error": "In our tests on over 100 crystals, our DFT code's and VASP's mean charges of an element differed by 0.01 e in the median, and by about 0.3 e at most, in perchlorates, where our DFT code's match a calculation with all the electrons."}, "notes": ["A Bader charge is not an oxidation state: in a salt it's usually smaller, and in an alloy it also counts how the atoms share the space.", "Our own script averages the atoms' charges, and gives any maximum of the density on a bond between two like atoms of a non-metal or metalloid to those atoms.", "The remaining notes are on the crystal's structure and ground state.", "A non-collinear magnetic order, of which none was calculated, may be lower.", "In our tests on oxides, the gap in r²SCAN with a U missed measured ones by 0.5 eV on average, and was about as often too wide as too narrow.", "r²SCAN+U can choose the wrong magnetic order, or give one to a crystal that really has none."], "structure": {"cell": {"a": 8.579, "b": 5.809, "c": 18.63}, "sites": [["Rb", "4c", -0.036, 0.25, 0.2309], ["Rb", "4c", 0.3936, 0.25, 0.8642], ["Fe", "4a", 0, 0, 0], ["Fe", "4c", 0.2844, 0.25, 0.0658], ["As", "4c", 0.176, 0.25, 0.444], ["As", "4c", 0.3204, 0.25, 0.6429], ["O", "4c", 0.0605, 0.25, 0.0626], ["O", "4c", 0.1832, 0.25, 0.355], ["O", "4c", 0.415, 0.25, 0.7199], ["O", "4c", 0.4596, 0.25, 0.5755], ["O", "4c", 0.4916, 0.25, 0.0253], ["O", "8d", 0.2036, 0.0125, 0.6342], ["O", "8d", 0.2327, 0.5104, 0.978]], "relaxed_in": "r²SCAN+U (U = 2.5 eV on Fe)", "starting_structure": "a calculated one from the Materials Project"}, "values": {"mean_charges_e": {"Rb": 0.89, "Fe": 1.97, "As": 2.8, "O": -1.26}, "mean_basin_volumes_Å3": {"Rb": 26.8, "Fe": 7.7, "As": 7.8, "O": 16.0}}, "ground_state": {"method": "r²SCAN+U", "program": "our DFT code", "energy_above_hull_meV_per_atom": 0, "magnetic_order": "antiferromagnetic"}, "run_times": {"this_property": ["Our DFT code, r²SCAN+U single point with Bader charges (60 atoms, 48 k-points, spin-polarised): 2.5 min on 16 vCPUs (AMD EPYC)."]}}